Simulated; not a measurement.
{"material": "YNi12B6", "space_group": "R-3m (166)", "method": "Plane-wave PAW DFT in our DFT code, on a perfect, fully ordered crystal, which may really be disordered, or stable only at another pressure or temperature. The main method, r²SCAN, relaxed it at 0 K within its space group, and searched its primitive cell for a lower electronic or magnetic state. Its Fermi surface is in r²SCAN, PBEsol, LAK (the meta-GGA of Lebeda, Aschebrock and Kümmel), HSE06 and r²SCAN with spin–orbit coupling, all from that structure and any moments, with no further search. Spin–orbit coupling is left out unless it's named. The interpolated bands were cut into sheets at a row of energies, for a thermal mean at 295 K, and Chambers's formula was summed over the electrons' semiclassical orbits on them, without magnetic breakdown. Except in any section on phonons, the scattering isn't calculated. Every state is assumed to have either the same mean free path λ or the same relaxation time, whose size then cancels from the weak-field Hall coefficient. In r²SCAN, PBEsol, LAK, HSE06 and r²SCAN with spin–orbit coupling the sheets are the program's coarser ones, since the run with the usual ones failed. The Hall tensors for assumed scattering in r²SCAN, PBEsol, LAK, HSE06 and r²SCAN with spin–orbit coupling, at 295 K, and any bands' parts of them, come instead from further runs, in which our own code summed the weak-field limit of Chambers's formula over the sheets' triangles, with no orbits. Those sheets were cut at the usual accuracy, though in PBEsol, LAK and r²SCAN with spin–orbit coupling without the program's optional refinement.", "definitions": "The Hall tensor R is that of E = (R B) × J, and is negative for electrons. Its mean is a third of its trace. The Hall density is 1/|eR|, from that mean, and counts the carriers only for a single round pocket. ρλ is the resistivity times an equal path, and its mean is that of the mean conductivity. The Hall mobility is the size of the mean R over the mean resistivity, so in an anisotropic metal it mixes directions. It's left out where the anisotropy is extreme, or puts it above the mobility for every choice of axes. The ballistic conductance is per area of the named plane. x lies along a, y in the plane of a and b, and z at right angles to both.", "tests": "Our tests, as shares of a Hall tensor's largest component (or of 0.5e-10 m³/C, if that is more), for assumed scattering: in the main method, finer meshes and sheets moved about 4,000 metals' tensors at 0 K by a median 0.3%, about one in 100 by over 10%, and the worst by 56%. Our own sum over the triangles stands in for the orbits where the usual sheets failed, where ρλ differs over tenfold between directions, or where the tensors at 0 and 295 K lie very far apart. In PBEsol, VASP with BoltzTraP2 repeated 131 cells of up to 8 atoms within a median 2.5% for equal paths and 5% for equal times, though a tenth were over about 20% off, and the worst 73%. The finer settings moved the mean transverse magnetoresistance at 100 T nm by a median 0.3% of itself and up to 20%, where it's over 0.001%. HSE06's k-mesh is twice as coarse as the others', and neither it nor the phonons' meshes were tested.", "lab_check": "Our Hall coefficients missed their lab check, which was fixed beforehand for equal paths. In 15 nonmagnetic compounds at room temperature, two of them silicides and none an aluminide, the main method's differed from the measured ones by a median 59%, with one sign wrong, and 5 of 14 elements' signs were wrong too. For equal times the compounds' differed by 57%, with no sign wrong. With the phonons' own scattering they differed by 39%, with no sign wrong, in the 14 that gave a value. Most of the measurements are of films or were read off figures, and three doubtful ones were left out. Other studies of three of our worst misses, which we looked for only afterwards, differ from those used by up to tenfold and lie nearer to ours, so these figures may overstate our errors up to twofold.", "series": ["Crystals in R-3m with 6 B, 6+6 Ni and 1 X in the primitive cell: Hall coefficients"], "doubts": ["Some of these results are doubtful; see the notes after them."], "with_the_phonons'_scattering": "Its phonons weren't calculated, so its stability is unchecked too.", "Hall_coefficient_at_295_K_for_assumed_scattering_1e-10_m3_C": {"r²SCAN": {"equal_mean_free_paths": {"field along a": -1.07, "field along c": 1.15, "mean": -0.331}, "equal_relaxation_times": {"field along a": -0.833, "field along c": 1.45, "mean": -0.073}}, "PBEsol": {"equal_mean_free_paths": {"field along a": -1.07, "field along c": 1.22, "mean": -0.306}, "equal_relaxation_times": {"field along a": -0.854, "field along c": 1.52, "mean": -0.063}}, "LAK": {"equal_mean_free_paths": {"field along a": -1.09, "field along c": 1.39, "mean": -0.266}, "equal_relaxation_times": {"field along a": -0.89, "field along c": 1.52, "mean": -0.088}}, "HSE06": {"equal_mean_free_paths": {"field along a": -0.965, "field along c": 0.141, "mean": -0.596}, "equal_relaxation_times": {"field along a": -0.181, "field along c": 0.712, "mean": 0.117}}, "r²SCAN with spin–orbit coupling": {"equal_mean_free_paths": {"field along a": -0.964, "field along c": 1.02, "mean": -0.303}, "equal_relaxation_times": {"field along a": -0.795, "field along c": 1.4, "mean": -0.064}}}, "its_mean_for_equal_paths": {"sign": "All 5 methods with a value have it negative, though they share that assumption.", "range_across_methods_1e-10_m3_C": 0.33, "as_percent_of_their_mean_size": 92.0, "equal_times_give_the_opposite_sign_in": ["HSE06"]}, "from_that_mean": {"r²SCAN": {"sign": "as of electrons", "Hall_density_1e22_per_cm3": 18.9, "Hall_density_per_atom": 1.86, "Hall_mobility_for_each_nm_of_path_cm2_V_s": 0.241}, "PBEsol": {"sign": "as of electrons", "Hall_density_1e22_per_cm3": 20.4, "Hall_density_per_atom": 2.01, "Hall_mobility_for_each_nm_of_path_cm2_V_s": 0.224}, "LAK": {"sign": "as of electrons", "Hall_density_1e22_per_cm3": 23.4, "Hall_density_per_atom": 2.31, "Hall_mobility_for_each_nm_of_path_cm2_V_s": 0.195}, "r²SCAN with spin–orbit coupling": {"sign": "as of electrons", "Hall_density_1e22_per_cm3": 20.6, "Hall_density_per_atom": 2.03, "Hall_mobility_for_each_nm_of_path_cm2_V_s": 0.218}}, "by_band_in_r²SCAN_for_equal_paths": {"about": "The bands near the Fermi level, upwards in energy, but for those with next to no part. Two that a screw axis sticks together on a face of the zone count as one.", "bands": [{"percent_of_the_conductivity": 0.3, "part_of_the_mean_Hall_coefficient_1e-10_m3_C": 0.18}, {"percent_of_the_conductivity": 10.9, "part_of_the_mean_Hall_coefficient_1e-10_m3_C": 1.12}, {"percent_of_the_conductivity": 22.7, "part_of_the_mean_Hall_coefficient_1e-10_m3_C": 0.719}, {"percent_of_the_conductivity": 36.0, "part_of_the_mean_Hall_coefficient_1e-10_m3_C": 0.121}, {"percent_of_the_conductivity": 24.8, "part_of_the_mean_Hall_coefficient_1e-10_m3_C": -1.71}, {"percent_of_the_conductivity": 5.2, "part_of_the_mean_Hall_coefficient_1e-10_m3_C": -0.765}]}, "magnetoresistance": {"about": "The rise of the resistivity in a field, in % and to no finer than 0.001, for equal paths. It depends only on the field times the path. A mean is over fields and currents along x, y and z. These values have no lab check.", "transverse_mean": {"r²SCAN": {"100 T nm": 2.4, "1000 T nm": 52.0}, "PBEsol": {"100 T nm": 2.3, "1000 T nm": 51.0}, "LAK": {"100 T nm": 2.4, "1000 T nm": 52.0}, "HSE06": {"100 T nm": 2.4, "1000 T nm": 54.0}, "r²SCAN with spin–orbit coupling": {"100 T nm": 2.1, "1000 T nm": 50.0}}, "longitudinal_mean": {"r²SCAN": {"100 T nm": 1.1, "1000 T nm": 22.0}, "PBEsol": {"100 T nm": 1.1, "1000 T nm": 22.0}, "LAK": {"100 T nm": 1.1, "1000 T nm": 23.0}, "HSE06": {"100 T nm": 1.2, "1000 T nm": 24.0}, "r²SCAN with spin–orbit coupling": {"100 T nm": 0.95, "1000 T nm": 21.0}}, "in_r²SCAN_at_100_T_nm": {"field along x": {"current along x": 1.3, "current along y": 2.5, "current along z": 2.6}, "field along y": {"current along x": 2.6, "current along y": 1.3, "current along z": 2.6}, "field along z": {"current along x": 2.0, "current along y": 2.0, "current along z": 0.76}}}, "Fermi_surface": {"r²SCAN": {"rho_lambda_1e-16_ohm_m2": {"along a": 14.6, "along c": 12.3, "mean": 13.7}, "mean_speed_1e5_m_s": 3.13, "ballistic_conductance_1e15_S_m2": {"(0001)": 0.584, "(10-10)": 0.525, "(11-20)": 0.516, "(10-11)": 0.548}}, "PBEsol": {"rho_lambda_1e-16_ohm_m2": {"along a": 14.6, "along c": 12.2, "mean": 13.7}, "mean_speed_1e5_m_s": 3.02, "ballistic_conductance_1e15_S_m2": {"(0001)": 0.587, "(10-10)": 0.527, "(11-20)": 0.518, "(10-11)": 0.552}}, "LAK": {"rho_lambda_1e-16_ohm_m2": {"along a": 14.6, "along c": 12.2, "mean": 13.7}, "mean_speed_1e5_m_s": 3.07, "ballistic_conductance_1e15_S_m2": {"(0001)": 0.589, "(10-10)": 0.528, "(11-20)": 0.519, "(10-11)": 0.551}}, "HSE06": {"rho_lambda_1e-16_ohm_m2": {"along a": 15.1, "along c": 13.0, "mean": 14.3}, "mean_speed_1e5_m_s": 4.08, "ballistic_conductance_1e15_S_m2": {"(0001)": 0.558, "(10-10)": 0.506, "(11-20)": 0.498, "(10-11)": 0.521}}, "r²SCAN with spin–orbit coupling": {"rho_lambda_1e-16_ohm_m2": {"along a": 14.8, "along c": 12.5, "mean": 13.9}, "mean_speed_1e5_m_s": 3.09, "ballistic_conductance_1e15_S_m2": {"(0001)": 0.573, "(10-10)": 0.519, "(11-20)": 0.51, "(10-11)": 0.54}}}, "at_0_K": {"Hall_coefficient_1e-10_m3_C": {"r²SCAN": {"equal_mean_free_paths": {"field along a": -1.09, "field along c": 1.66, "mean": -0.176}, "equal_relaxation_times": {"field along a": -0.898, "field along c": 1.32, "mean": -0.158}}}, "largest_change_of_a_component_with_finer_meshes_and_sheets_in_r²SCAN": {"equal_mean_free_paths": {"1e-10_m3_C": 0.002, "percent_of_the_largest_component": 0.1}, "equal_relaxation_times": {"1e-10_m3_C": 0.004, "percent_of_the_largest_component": 0.3}}}, "copper_calculated_likewise": {"Hall_coefficient_at_295_K_1e-10_m3_C": {"with_the_phonons'_scattering": {"r²SCAN": -0.399, "PBEsol": -0.389, "RPBE": -0.477}, "equal_mean_free_paths": {"r²SCAN": -0.357, "PBEsol": -0.358, "LAK": -0.35, "HSE06": -0.375}, "equal_relaxation_times": {"r²SCAN": -0.452, "PBEsol": -0.453, "LAK": -0.444, "HSE06": -0.472}}, "transverse_magnetoresistance_at_100_T_nm_percent": {"r²SCAN": 0.027, "PBEsol": 0.027, "LAK": 0.027, "HSE06": 0.028}}, "structure_in_r²SCAN": {"conventional_cell": {"lengths_A": [9.4187, 9.4187, 7.3134], "angles_deg": [90.0, 90.0, 120.0]}, "primitive_vectors_A": [[4.7094, 2.7189, 2.4378], [-4.7094, 2.7189, 2.4378], [0.0, -5.4379, 2.4378]], "fractional_sites": [["Y", 0.0, 0.0, 0.0], ["Ni", 0.8694, 0.1306, 0.5], ["Ni", 0.5, 0.8694, 0.1306], ["Ni", 0.1306, 0.5, 0.8694], ["Ni", 0.1306, 0.8694, 0.5], ["Ni", 0.5, 0.1306, 0.8694], ["Ni", 0.8694, 0.5, 0.1306], ["Ni", 0.4541, 0.1871, 0.4541], ["Ni", 0.4541, 0.4541, 0.1871], ["Ni", 0.1871, 0.4541, 0.4541], ["Ni", 0.5459, 0.8129, 0.5459], ["Ni", 0.8129, 0.5459, 0.5459], ["Ni", 0.5459, 0.5459, 0.8129], ["B", 0.7651, 0.3302, 0.7651], ["B", 0.7651, 0.7651, 0.3302], ["B", 0.3302, 0.7651, 0.7651], ["B", 0.2349, 0.6698, 0.2349], ["B", 0.6698, 0.2349, 0.2349], ["B", 0.2349, 0.2349, 0.6698]]}, "notes_on_the_results": {"doubts": ["In HSE06 the program warned of a possible lower state, with a gap or unpaired spins, though true metals can get that warning too. None was searched for.", "In r²SCAN its bands' parts of the mean Hall coefficient for equal paths nearly cancel, so unequal scattering could change even its sign."]}, "run_times": ["r²SCAN relaxation of the crystal, with a search for lower electronic states, in our DFT code (19 atoms): 577 s on 32 vCPUs (Intel Xeon).", "r²SCAN Fermi sheets at 295 K, with their orbits in a magnetic field, in our DFT code, in which at least one calculation stopped for want of memory: 296 s on 16 vCPUs (AMD EPYC 9755).", "r²SCAN Fermi sheets at 295 K, with their orbits in a magnetic field, in our DFT code (19 atoms): 86 s on 16 vCPUs (Intel Xeon).", "r²SCAN Fermi sheets at 0 K, with their orbits in a magnetic field, in our DFT code, 2 runs (19 atoms): 76 to 128 s each on 16 vCPUs (AMD EPYC, AMD EPYC 9755).", "PBEsol Fermi sheets at 295 K, with their orbits in a magnetic field, in our DFT code, in which at least one calculation stopped for want of memory: 154 s on 16 vCPUs (AMD EPYC).", "PBEsol Fermi sheets at 295 K, with their orbits in a magnetic field, in our DFT code (19 atoms): 57 s on 16 vCPUs (Intel Xeon).", "LAK Fermi sheets at 295 K, with their orbits in a magnetic field, in our DFT code, in which at least one calculation stopped for want of memory: 170 s on 16 vCPUs (AMD EPYC).", "LAK Fermi sheets at 295 K, with their orbits in a magnetic field, in our DFT code (19 atoms): 52 s on 16 vCPUs (AMD EPYC).", "HSE06 Fermi sheets at 295 K, with their orbits in a magnetic field, in our DFT code, in which at least one calculation stopped for want of memory: 505 s on 16 vCPUs (AMD EPYC 9755).", "HSE06 Fermi sheets at 295 K, with their orbits in a magnetic field, in our DFT code (19 atoms): 50 s on 16 vCPUs (AMD EPYC).", "r²SCAN with spin–orbit coupling Fermi sheets at 295 K, with their orbits in a magnetic field, in our DFT code, in which at least one calculation stopped for want of memory: 799 s on 16 vCPUs (Intel Xeon).", "r²SCAN with spin–orbit coupling Fermi sheets at 295 K, with their orbits in a magnetic field, in our DFT code (19 atoms): 108 s on 16 vCPUs (AMD EPYC).", "r²SCAN Fermi sheets at 295 K, for the sum over their triangles, in our DFT code (19 atoms): 411 s on 16 vCPUs (AMD EPYC 9755).", "PBEsol Fermi sheets at 295 K, for the sum over their triangles, in our DFT code (19 atoms): 101 s on 16 vCPUs (Intel Xeon).", "LAK Fermi sheets at 295 K, for the sum over their triangles, in our DFT code (19 atoms): 44 s on 16 vCPUs (AMD EPYC).", "HSE06 Fermi sheets at 295 K, for the sum over their triangles, in our DFT code, 2 runs (19 atoms): 147 to 784 s each on 16 vCPUs (AMD EPYC).", "r²SCAN with spin–orbit coupling Fermi sheets at 295 K, for the sum over their triangles, in our DFT code (19 atoms): 175 s on 16 vCPUs (AMD EPYC)."]}